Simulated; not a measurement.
{"formula": "MnRhGeO6", "space_group": "P4_2nm", "property": "orbital make-up of the electronic states", "method": {"name": "r²SCAN+U (U = 1.7 eV on Mn), with Löwdin's projections of the states", "program": "our DFT code", "known_error": "In our tests on eleven compounds of Cr to Ni, VASP's U, which acts on other orbitals than our DFT code's, gave the d states 1 to 9 points more of the valence edge, in one made the lowest empty state another band's, and moved the d states' centre up by up to 0.4 eV and the anion's p down by up to 0.6 in the five where those were compared, while another choice of orbitals often changes a share by 10 to 60% of itself."}, "notes": ["Our DFT code projects the states on free atoms' orbitals, made orthogonal by Löwdin's method, and our own script averages over energy, so counts and shares are approximate.", "A shell's centre is the mean energy of the middle 80% of its filled states, over all its element's atoms, and its marks are the means around their 10% and 90% points. Its count includes its share of the bonds, so a formally empty shell has one too.", "What a shell has below the lowest energy that is counted, as in the 2s bands of N, O and F, is left out, so its count can be short.", "Energies are from the valence-band top, and states are counted down to −12 eV, or −17 for Ge 4s. A shell may have gaps between its marks, so its centre is a mean and needn't be a level. Weight in a distant band can pull a mark far out, and the centre too.", "The U lowers the filled states of the shell that it acts on and raises the empty ones, so these figures depend on its size.", "The shares of the highest filled and the lowest empty state are means over any states that are degenerate with them. Those within 0.3 eV can differ, since a flatter band nearby can outweigh that state.", "The rest of the states lies in shells that aren't named, such as most elements' outer s, or in no orbital, as between the atoms. Most metals' empty p shells aren't projected on, so their neighbours' counts and shares take in part of that weight.", "The remaining notes are on the crystal's structure and ground state.", "r²SCAN+U can choose the wrong magnetic order, or give one to a crystal that really has none."], "caution": "The crystal's structure or ground state is in some doubt; see the notes after the results.", "values": {"filled_shells": {"Mn 3d": {"electrons_per_atom": 4.8, "centre_eV": -5.0, "lower_mark_eV": -7.1, "upper_mark_eV": -2.3}, "Rh 4d": {"electrons_per_atom": 6.9, "centre_eV": -3.61, "lower_mark_eV": -7.1, "upper_mark_eV": -0.7}, "Ge 4s": {"electrons_per_atom": 0.6, "centre_eV": -8.87, "lower_mark_eV": -9.6, "upper_mark_eV": -4.4}, "Ge 4p": {"electrons_per_atom": 0.9, "centre_eV": -6.14, "lower_mark_eV": -7.8, "upper_mark_eV": -3.0}, "O 2p": {"electrons_per_atom": 4.9, "centre_eV": -4.16, "lower_mark_eV": -7.4, "upper_mark_eV": -1.5}}, "shares_within_0.3_eV_of_the_valence_band_top_percent": {"O 2p": 51, "Rh 4d": 43, "Mn 3d": 3, "the rest": 2}, "shares_within_0.3_eV_of_the_conduction_band_bottom_percent": {"Rh 4d": 51, "O 2p": 44, "Mn 3d": 3, "Ge 4p": 1, "the rest": 2}, "shares_of_the_highest_filled_state_percent": {"O 2p": 55, "Rh 4d": 41, "Mn 3d": 3, "the rest": 1}, "shares_of_the_lowest_empty_state_percent": {"Rh 4d": 52, "O 2p": 41, "Mn 3d": 3, "Ge 4p": 1, "the rest": 2}, "other_spins_edge_below_the_valence_band_top_eV": 0.3, "other_spins_edge_above_the_conduction_band_bottom_eV": 1.07, "top_and_bottom_have_opposite_spins": false}, "structure": {"cell": {"a": 4.432, "c": 8.874}, "sites": [["Mn", "2a", 0, 0, 0], ["Rh", "2a", 0, 0, 0.3325], ["Ge", "2a", 0, 0, 0.6649], ["O", "4c", 0.1894, 0.1894, 0.8312], ["O", "4c", 0.1971, 0.1971, 0.5055], ["O", "4c", 0.199, 0.199, 0.1593]], "relaxed_in": "r²SCAN+U (U = 1.7 eV on Mn)", "starting_structure": "a calculated one from the Alexandria database"}, "ground_state": {"method": "r²SCAN+U", "program": "our DFT code", "energy_above_hull_meV_per_atom": 37, "magnetic_order": "ferrimagnetic"}, "notes_on_the_results": {"notes": ["The remaining notes are on the crystal's structure and ground state.", "The electrons with a U may settle in several states, and this is the lowest that a search found in this cell.", "The crystal has moments on Rh, which has no U, and in our tests on such compounds so narrow a gap in r²SCAN+U was typically a seventh of HSE06's.", "The ground state leaves out spin–orbit coupling, which is strong on Rh, and can change or remove the moments, and with them the order and any gap."]}, "run_times": {"this_property": ["Our DFT code, r²SCAN+U single point with density of states (18 atoms, 196 k-points, 1,183-point k-mesh for the density of states, spin-polarised): 69 s on 16 vCPUs (AMD EPYC)."]}}